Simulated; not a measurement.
{"formula": "HfSnTe4", "space_group": "Cmc2_1", "property": "large polarons", "method": {"name": "r²SCAN+rVV10, by Fröhlich's model and Feynman's solution of it, from the band masses, the Born charges and the vibrations at Γ, with the response to a field in r²SCAN", "program": "dft", "known_error": "In our tests on six simple semiconductors and halides, the electrons' coupling lay within 20% of the value that follows from measurements in five (listed by Devreese, arXiv:cond-mat/0004497) and was half of it in CuCl (whose measured phonon we took from memory), and holes, edges of d or f bands and compounds of Pb, Bi or Po weren't tested."}, "notes": ["Spin–orbit coupling is left out. Where an edge is made of the levels of Hf or Sn or Te, other than s levels, it can change that carrier's mass severalfold, and the other values change with the mass.", "Masses are in electron masses, at the polar phonons' energy from each band edge, and α is the Fröhlich coupling. The model leaves out short-range forces, which can trap a carrier whatever its α.", "Here k is in the reciprocal vectors of the cell that is given.", "The remaining notes are on the crystal's structure and ground state.", "The ground state's two gaps alone don't show whether spin–orbit coupling has inverted the bands."], "caution": "Some of these results are doubtful; see the notes after them.", "structure": {"cell": {"a": 4.059, "b": 16.396, "c": 11.436}, "sites": [["Hf", "4a", 0, 0.1497, 0], ["Sn", "4a", 0, 0.2758, 0.1882], ["Te", "4a", 0, 0.1096, 0.7384], ["Te", "4a", 0, 0.2274, 0.4307], ["Te", "4a", 0, 0.3991, 0.6821], ["Te", "4a", 0, 0.4816, 0.4741]], "relaxed_in": "r²SCAN+rVV10", "starting_structure": "a calculated one from the Alexandria database"}, "values": {"electron_frohlich_coupling": null, "electron_polaron_binding_meV": null, "electron_polaron_mass_m_e": null, "hole_frohlich_coupling": 0.354, "hole_polaron_binding_meV": 5.3, "hole_polaron_mass_m_e": 0.39, "mean_longitudinal_polar_phonon_meV": 15}, "ground_state": {"method": "r²SCAN+rVV10", "program": "dft", "energy_above_hull_meV_per_atom": 22, "magnetic_order": "none"}, "notes_on_the_results": {"notes": ["ε∞ is 12.65 and ε₀ is 16.4, and 1/ε∞ − 1/ε₀, as a mean over directions, is 0.0172. The longitudinal polar modes that screen most lie between 7 and 21 meV. One mean stands for them only roughly.", "Electrons, at the zone-boundary point k = (0, 0, 0.5): the conductivity mass is 0.39, and α uses ⟨√m⟩² = 0.40, over 2 bands. Summed over the polar modes, α is 0.33, and with a mean phonon of 15 meV the length √(ħ/2mω) is 25.4 Å. The polaron is bound by 4.9 meV, and its mass is 0.41. By direction and band, the masses run from about 0.26 to 0.92 or more, so one mass stands for them only roughly. None of these numbers for the electrons counts as a value, since in r²SCAN+rVV10 another valley at the zone-boundary point k = (0, 1, 0), or a flat stretch of the band, lies within 0.05 eV of their edge, and the model leaves that out.", "Holes, at a point near k = (0.03, 1, 0): the conductivity mass is 0.36, and α uses ⟨√m⟩² = 0.42. Summed over the polar modes, α is 0.35, and with a mean phonon of 15 meV the length √(ħ/2mω) is 24.6 Å. The polaron is bound by 5.3 meV, and its mass is 0.39. With the band's anisotropy, the coupling is taken to add to the polaron's mass as α = 0.41 would in a round band. By direction and band, the masses run from about 0.19 to 0.93 or more, so one mass stands for them only roughly.", "With so narrow a calculated gap, ε∞ and a light band's mass can be far off, and the polarons' values with them.", "Spin–orbit coupling may invert the bands, and these values, which leave it out, could then be far off.", "The remaining notes are on the crystal's structure and ground state.", "In r²SCAN+rVV10, a gap as narrow as this crystal's is often half the real one, or less."]}, "run_times": {"this_property": ["r²SCAN+rVV10 finite-difference Γ-point phonons with their ground state (12 atoms, 120 k-points): 5.6 min on 16 vCPUs (Intel Xeon).", "r²SCAN DFPT permittivity and Born charges with their ground state (12 atoms, 120 k-points, further k-points of its own for the field's response): 2.6 min on 16 vCPUs (Intel Xeon).", "r²SCAN+rVV10 single point with band energies, 2 runs (12 atoms, 81 k-points): 28 s (bands at 56 k-points) and 50 s (bands at 99 k-points) on 16 vCPUs (Intel Xeon).", "r²SCAN+rVV10 single point with band energies, 3 runs (12 atoms, 81 k-points): from 27 s (bands at 1 k-point) to 53 s (bands at 4 k-points) on 4 vCPUs (Intel Xeon), summing to 2.1 min.", "Together these used 2.7 vCPU-hours."]}}